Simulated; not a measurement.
{"formula": "CaZnO2", "space_group": "P3_121", "property": "spin–orbit splittings at the band edges", "method": {"name": "r²SCAN with spin–orbit coupling", "program": "dft", "known_error": "In our tests on 11 semiconductors with no atom heavier than tellurium, r²SCAN's split-off energies were typically 5% under the measured ones (in Carrier and Wei, arXiv:cond-mat/0403409), while its gaps are usually too narrow, and its spin splittings have had only one test against measurement (Sakano et al., arXiv:1205.3005)."}, "notes": ["The bands, and so the gap, were made self-consistent with spin–orbit coupling, with no atom moved.", "Coordinates of k are in the reciprocal axes of the conventional cell.", "The remaining notes are on the crystal's structure and ground state.", "The gap in r²SCAN is typically 20 to 30% too narrow, by our tests."], "caution": "The crystal's structure or ground state is in some doubt; see the notes after the results.", "values": {"r²SCAN_gap_without_the_coupling_eV": 2.93, "r²SCAN_gap_with_the_coupling_eV": 2.91, "valence_top_at": "near k = (0, 0, 0.08)", "conduction_bottom_at": "Γ", "valence_spin_splitting_meV": 15, "valence_spin_splitting_coefficient_α_eV_Å": 0.09, "conduction_spin_splitting_meV": 0, "conduction_spin_splitting_coefficient_α_eV_Å": "under 0.05"}, "structure": {"cell": {"a": 5.466, "c": 6.373}, "sites": [["Ca", "3a", 0.355, 0, "1/3"], ["Zn", "3b", 0.395, 0, "5/6"], ["O", "6c", 0.0662, 0.6669, 0.9332]], "relaxed_in": "r²SCAN", "starting_structure": "a calculated one from the Alexandria database"}, "ground_state": {"method": "r²SCAN", "program": "dft", "energy_above_hull_meV_per_atom": 92, "magnetic_order": "none"}, "notes_on_the_results": {"notes": ["Without the coupling, neither edge is a threefold level that lies clear of the other bands, so no split-off energy is given.", "Spins at the valence edge: the band's two branches lie 15 meV apart. The edge lies 0.082 Å⁻¹ from Γ, where time reversal makes them meet, and 2.5 meV higher than the band there. Near Γ they part by 2αk, with a linear coefficient α of 0.09 eV Å along [0 0 1] and next to nothing across it. The spins keep mostly to one axis, along [0 0 1]. Their component along it makes up 100% of their squared length, with each direction of k weighted by its splitting squared. But the spin–orbit field that splits the branches keeps less to one axis than the spins do, since they follow it more fully along some axes than along others. The field's share, which is the largest α² over the sum of α² along α's three principal axes, is 87%, and counts as the overall share. Rashba's pattern makes up 0% of the spins' squared length, with the same weights.", "Spins at the conduction edge: the band's two branches lie within 1 meV of each other. Near Γ they have no splitting that is linear in k, or one with a coefficient under 0.05 eV Å.", "The remaining notes are on the crystal's structure and ground state.", "Another structure of this formula, one built by analogy with a form of SrZnO₂, in space group Pnma, lies 58 meV per atom below the crystal."]}, "run_times": {"this_property": ["r²SCAN+SOC single point with band energies (12 atoms, 72 k-points, with a search for the band edges over many further k-points): 26 s on 16 vCPUs (AMD EPYC)."]}}